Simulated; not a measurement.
{"formula": "Mo6O11", "space_group": "P-1", "property": "Bader charges", "method": {"name": "r²SCAN+U (U = 2.7 eV on Mo), with Bader's analysis of the density", "program": "our DFT code", "known_error": "In our tests on over 100 crystals, our DFT code's and VASP's mean charges of an element differed by 0.01 e in the median, and by about 0.3 e at most, in perchlorates, where our DFT code's match a calculation with all the electrons."}, "notes": ["Sites are numbered by element in the order of the structure's list, and are given only where an element's atoms differ by 0.05 e or more.", "A Bader charge is not an oxidation state: in a salt it's usually smaller, and in an alloy it also counts how the atoms share the space.", "Our own script averages the atoms' charges, and gives any maximum of the density on a bond between two like atoms of a non-metal or metalloid to those atoms.", "Electrons between the atoms, as in an electride, count as an atom's unless the density has a maximum there.", "The remaining notes are on the crystal's structure and ground state.", "In r²SCAN+U, our DFT code puts Mo₂O₃, of which our lists have no measured sample, 0.2 eV per Mo below a mixture of Mo and MoO₂, with the metal at its fitted energy. VASP, whose U acts on other orbitals, puts it 0.1 eV above. So the energy of a reaction in which trivalent Mo changes its valence is unsure by a few tenths of an eV per Mo, which can bear on the energy above the hull.", "r²SCAN+U can choose the wrong magnetic order, or give one to a crystal that really has none."], "caution": "The crystal's structure or ground state is in some doubt; see the notes after the results.", "values": {"mean_charges_e": {"Mo": 2.22, "O": -1.21}, "charges_of_unlike_sites_e": {"Mo1": 1.98, "Mo2": 1.98, "Mo3": 2.37, "Mo4": 2.33, "Mo5": 2.32, "Mo6": 2.35, "O1": -1.26, "O2": -1.2, "O3": -1.19, "O4": -1.19, "O5": -1.28, "O6": -1.28, "O7": -1.19, "O8": -1.18, "O9": -1.17, "O10": -1.18, "O11": -1.2}, "mean_basin_volumes_Å3": {"Mo": 11.3, "O": 12.1}}, "structure": {"cell": {"a": 5.691, "b": 7.409, "c": 10.037, "alpha": 88.89, "beta": 82.66, "gamma": 73.07}, "sites": [["Mo", "2i", 0.1684, 0.3058, 0.0583], ["Mo", "2i", 0.1778, 0.8071, 0.0559], ["Mo", "2i", 0.2291, 0.3574, 0.4141], ["Mo", "2i", 0.2327, 0.8577, 0.413], ["Mo", "2i", 0.3106, 0.4333, 0.7602], ["Mo", "2i", 0.3129, 0.9277, 0.7614], ["O", "2i", 0.013, 0.0875, 0.1184], ["O", "2i", 0.0518, 0.4212, 0.2493], ["O", "2i", 0.098, 0.6394, 0.4715], ["O", "2i", 0.1263, 0.9801, 0.6031], ["O", "2i", 0.1857, 0.2059, 0.8422], ["O", "2i", 0.2232, 0.5443, 0.9596], ["O", "2i", 0.3487, 0.7319, 0.2246], ["O", "2i", 0.3614, 0.0752, 0.3543], ["O", "2i", 0.4107, 0.3066, 0.5716], ["O", "2i", 0.4389, 0.6493, 0.7004], ["O", "2i", 0.4741, 0.8437, 0.925]], "relaxed_in": "r²SCAN+U (U = 2.7 eV on Mo)", "starting_structure": "a guess, made by putting other elements into another crystal's structure, and relaxing or resizing it with learned potentials"}, "ground_state": {"method": "r²SCAN+U", "program": "our DFT code", "energy_above_hull_meV_per_atom": 43, "magnetic_order": "antiferromagnetic"}, "notes_on_the_results": {"notes": ["The remaining notes are on the crystal's structure and ground state.", "The crystal comes out as a metal with its U, which suits insulators: a U favours moments, and an order of charges or orbitals that would open a gap can be missed.", "A U works against bonds between atoms of Mo or W, and favours moments in their place: in our tests with r²SCAN, it removed the pairs of MoO₂'s measured structure, and took the real La₂Mo₂O₇ from 9 to 67 meV per atom above the hull. This crystal has such bonds, so its energy above the hull is probably too high. Here such atoms have moments and lie near enough to bond, so those moments, the structure and any gap may be false."]}, "run_times": {"this_property": ["Our DFT code, r²SCAN+U single point with Bader charges (68 atoms, 140 k-points, spin-polarised): 7.8 min on 32 vCPUs (Intel Xeon)."]}}